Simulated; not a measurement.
{"material": "amorphous Zr₀.₉La₀.₁O₁.₉₅ on GaN", "family": "amorphous insulators on GaN and silicon carbide", "design": {"channel": "GaN", "host": "Zr", "guest": "La", "share": 0.1, "nitrogen": 0}, "what": "one periodic stack of amorphous Zr₀.₉La₀.₁O₁.₉₅ and GaN(0001), with two interfaces", "formula": "Ga120La4Zr32H18N120O79", "method": "Quenched from the melt with the learned potential PET-MAD, and partly relaxed in r²SCAN with the channel's inner planes held. The barriers use this stack's line-up, HSE06 edges for the channel, and dielectric-dependent PBE0 edges for the vibrating glass. The channel is two mirrored halves, whose backs are capped with hydrogen and face each other across a gap.", "check_against_measurements": {"summary": "Barriers for holes were compared with 18 photoemission values from three groups, mostly of simple oxides on GaN. A change of insulator within one group's values was 0.63 eV off, against 1.03 eV for predicting no change, but among the metal oxides alone it was hardly better than predicting no change. Barriers for electrons failed the same check (1.6 eV off, no better than no change), and oxynitrides, the interface's own dipole and the other properties are unchecked.", "properties": {"barrier for holes": {"bar": "missed, with an error in a change of 0.63 eV, where 0.5 was allowed and predicting no change gives 1.03", "least_change_taken_as_resolved": "0.65 eV"}}, "failed": {"barrier for electrons": "an error in a change of 1.63 eV, against a bar of 0.50 and 1.60 for predicting no change"}}, "known_limit": "Against 12 measured cases on GaN and SiC, ten of this method's conduction edges were within about 0.8 eV, as often high as low. MgO's was about 3 eV too low, and that of an oxide of Al and Ti 1.5 eV too high. So a change in the barrier for electrons between insulators was no better than predicting none.", "caveats": ["By our own rule, a cell is partly crystallised if its cations' strongest Bragg peak is over half a perfect crystal's. Glassy ones have 0.15 to 0.4 of it, and some lie between.", "The hybrid's gaps of these glasses can miss those of real films by about 2 eV either way. Silica's is 9.9 eV against a measured 8.9 (Afanas'ev and Stesmans, 2000), and MgO's barriers on GaN are 2.3 eV for holes and 0.1 for electrons, against a measured 1.2 and 2.8 (Supardan and colleagues, 2019)."], "against_photoemission": "This very pair wasn't compared. In the check's ZrO₂ on GaN, the insulator's conduction edge over the channel's valence edge is 0.32 eV below one group's measured value, and the barrier for holes is 0.75 eV above one group's measured value. This design may miss by another amount.", "quench_ps": 13.8, "partly_crystallised": false, "strongest_bragg_peak_of_the_cations": 0.445, "barriers_ev": {"electrons": 1.395, "holes": 1.016}, "r2scan_gap_at_one_k_point_ev": 2.324, "largest_force_left_ev_angstrom": 0.086, "structure_from_learned_potential": {"lattice_angstrom": [[9.567, 5.524, 0.0], [-9.567, 5.524, 0.0], [0.0, 0.0, 44.864]], "sites_fractional": [["Ga", 0.9986, 0.4968, 0.6263], ["Ga", 0.1592, 0.8274, 0.6255], ["Ga", 0.996, 0.9962, 0.6261], ["Ga", 0.166, 0.3324, 0.6246], ["Ga", 0.3303, 0.6664, 0.625], ["Ga", 0.3314, 0.1648, 0.6245], ["Ga", 0.4974, 0.4989, 0.6244], ["Ga", 0.6649, 0.8316, 0.6247], ["Ga", 0.5035, 0.9984, 0.6261], ["Ga", 0.669, 0.3322, 0.6241], ["Ga", 0.8305, 0.6638, 0.6241], ["Ga", 0.8337, 0.1656, 0.6268], ["N", 0.1627, 0.6632, 0.611], ["N", 0.3323, 0.9961, 0.6128], ["N", 0.1644, 0.1644, 0.611], ["N", 0.3314, 0.4991, 0.6107], ["N", 0.498, 0.8309, 0.6109], ["N", 0.4991, 0.3318, 0.611], ["N", 0.6639, 0.6645, 0.6107], ["N", 0.8322, 0.9998, 0.6114], ["N", 0.6678, 0.1645, 0.6112], ["N", 0.8347, 0.499, 0.6106], ["N", 0.9966, 0.8321, 0.6107], ["N", 0.9986, 0.3312, 0.6118], ["Ga", 0.1659, 0.666, 0.5676], ["Ga", 0.3334, 0.9992, 0.5682], ["Ga", 0.166, 0.1662, 0.5675], ["Ga", 0.3332, 0.5001, 0.5673], ["Ga", 0.4998, 0.833, 0.5675], ["Ga", 0.5, 0.3332, 0.5674], ["Ga", 0.6664, 0.6666, 0.5673], ["Ga", 0.8336, 0.0004, 0.5678], ["Ga", 0.667, 0.166, 0.5677], ["Ga", 0.8341, 0.5001, 0.5673], ["Ga", 0.9998, 0.8336, 0.5674], ["Ga", 0.9994, 0.333, 0.5679], ["N", 0.0, 0.5, 0.5532], ["N", 0.1667, 0.8333, 0.5532], ["N", 0.0, 0.0, 0.5532], ["N", 0.1667, 0.3333, 0.5532], ["N", 0.3333, 0.6667, 0.5532], ["N", 0.3333, 0.1667, 0.5532], ["N", 0.5, 0.5, 0.5532], ["N", 0.6667, 0.8333, 0.5532], ["N", 0.5, 0.0, 0.5532], ["N", 0.6667, 0.3333, 0.5532], ["N", 0.8333, 0.6667, 0.5532], ["N", 0.8333, 0.1667, 0.5532], ["Ga", 0.0, 0.5, 0.5096], ["Ga", 0.1667, 0.8333, 0.5096], ["Ga", 0.0, 0.0, 0.5096], ["Ga", 0.1667, 0.3333, 0.5096], ["Ga", 0.3333, 0.6667, 0.5096], ["Ga", 0.3333, 0.1667, 0.5096], ["Ga", 0.5, 0.5, 0.5096], ["Ga", 0.6667, 0.8333, 0.5096], ["Ga", 0.5, 0.0, 0.5096], ["Ga", 0.6667, 0.3333, 0.5096], ["Ga", 0.8333, 0.6667, 0.5096], ["Ga", 0.8333, 0.1667, 0.5096], ["N", 0.1667, 0.6667, 0.4953], ["N", 0.3333, 1.0, 0.4953], ["N", 0.1667, 0.1667, 0.4953], ["N", 0.3333, 0.5, 0.4953], ["N", 0.5, 0.8333, 0.4953], ["N", 0.5, 0.3333, 0.4953], ["N", 0.6667, 0.6667, 0.4953], ["N", 0.8333, 1.0, 0.4953], ["N", 0.6667, 0.1667, 0.4953], ["N", 0.8333, 0.5, 0.4953], ["N", 0.0, 0.8333, 0.4953], ["N", 1.0, 0.3333, 0.4953], ["Ga", 0.1667, 0.6667, 0.4517], ["Ga", 0.3333, 1.0, 0.4517], ["Ga", 0.1667, 0.1667, 0.4517], ["Ga", 0.3333, 0.5, 0.4517], ["Ga", 0.5, 0.8333, 0.4517], ["Ga", 0.5, 0.3333, 0.4517], ["Ga", 0.6667, 0.6667, 0.4517], ["Ga", 0.8333, 1.0, 0.4517], ["Ga", 0.6667, 0.1667, 0.4517], ["Ga", 0.8333, 0.5, 0.4517], ["Ga", 0.0, 0.8333, 0.4517], ["Ga", 1.0, 0.3333, 0.4517], ["N", 0.0, 0.5, 0.4375], ["N", 0.1667, 0.8333, 0.4375], ["N", 0.0, 0.0, 0.4375], ["N", 0.1667, 0.3333, 0.4375], ["N", 0.3333, 0.6667, 0.4375], ["N", 0.3333, 0.1667, 0.4375], ["N", 0.5, 0.5, 0.4375], ["N", 0.6667, 0.8333, 0.4375], ["N", 0.5, 0.0, 0.4375], ["N", 0.6667, 0.3333, 0.4375], ["N", 0.8333, 0.6667, 0.4375], ["N", 0.8333, 0.1667, 0.4375], ["Ga", 0.0, 0.5, 0.3938], ["Ga", 0.1667, 0.8333, 0.3938], ["Ga", 0.0, 0.0, 0.3938], ["Ga", 0.1667, 0.3333, 0.3938], ["Ga", 0.3333, 0.6667, 0.3938], ["Ga", 0.3333, 0.1667, 0.3938], ["Ga", 0.5, 0.5, 0.3938], ["Ga", 0.6667, 0.8333, 0.3938], ["Ga", 0.5, 0.0, 0.3938], ["Ga", 0.6667, 0.3333, 0.3938], ["Ga", 0.8333, 0.6667, 0.3938], ["Ga", 0.8333, 0.1667, 0.3938], ["N", 0.1667, 0.6667, 0.3796], ["N", 0.3333, 1.0, 0.3796], ["N", 0.1667, 0.1667, 0.3796], ["N", 0.3333, 0.5, 0.3796], ["N", 0.5, 0.8333, 0.3796], ["N", 0.5, 0.3333, 0.3796], ["N", 0.6667, 0.6667, 0.3796], ["N", 0.8333, 1.0, 0.3796], ["N", 0.6667, 0.1667, 0.3796], ["N", 0.8333, 0.5, 0.3796], ["N", 0.0, 0.8333, 0.3796], ["N", 1.0, 0.3333, 0.3796], ["H", 0.3333, 1.0, 0.3568], ["H", 0.1667, 0.1667, 0.3568], ["H", 0.3333, 0.5, 0.3568], ["H", 0.5, 0.8333, 0.3568], ["H", 0.6667, 0.6667, 0.3568], ["H", 0.6667, 0.1667, 0.3568], ["H", 0.8333, 0.5, 0.3568], ["H", 0.0, 0.8333, 0.3568], ["H", 1.0, 0.3333, 0.3568], ["Ga", 0.0054, 0.5028, 0.0027], ["Ga", 0.1711, 0.8365, 0.0012], ["Ga", 0.0026, 0.0015, 0.9983], ["Ga", 0.1709, 0.3358, 0.0001], ["Ga", 0.3392, 0.6678, 0.0006], ["Ga", 0.3392, 0.1697, 0.9992], ["Ga", 0.5044, 0.5023, 0.0003], ["Ga", 0.6737, 0.8338, 0.0013], ["Ga", 0.5053, 0.0031, 0.0006], ["Ga", 0.6687, 0.3346, 0.0023], ["Ga", 0.8361, 0.6643, 0.9993], ["Ga", 0.8361, 0.1667, 0.0002], ["N", 0.1728, 0.6713, 0.0152], ["N", 0.3381, 0.0031, 0.0141], ["N", 0.1701, 0.1669, 0.0132], ["N", 0.3361, 0.5005, 0.0146], ["N", 0.5056, 0.8358, 0.0142], ["N", 0.5015, 0.3346, 0.0148], ["N", 0.6712, 0.6663, 0.0144], ["N", 0.8398, 0.0022, 0.0147], ["N", 0.6715, 0.1684, 0.015], ["N", 0.8365, 0.5005, 0.0154], ["N", 0.0019, 0.8348, 0.0131], ["N", 0.0034, 0.3334, 0.0143], ["Ga", 0.1678, 0.6676, 0.0583], ["Ga", 0.3342, 0.0008, 0.0578], ["Ga", 0.167, 0.1663, 0.0572], ["Ga", 0.3335, 0.4999, 0.0579], ["Ga", 0.5007, 0.8337, 0.0578], ["Ga", 0.4996, 0.3334, 0.0581], ["Ga", 0.6674, 0.6664, 0.0578], ["Ga", 0.8347, 0.0005, 0.0579], ["Ga", 0.6675, 0.1667, 0.0582], ["Ga", 0.8335, 0.5005, 0.0584], ["Ga", 0.9999, 0.8338, 0.0573], ["Ga", 0.0004, 0.3328, 0.0579], ["N", 0.0, 0.5, 0.0722], ["N", 0.1667, 0.8333, 0.0722], ["N", 0.0, 0.0, 0.0722], ["N", 0.1667, 0.3333, 0.0722], ["N", 0.3333, 0.6667, 0.0722], ["N", 0.3333, 0.1667, 0.0722], ["N", 0.5, 0.5, 0.0722], ["N", 0.6667, 0.8333, 0.0722], ["N", 0.5, 0.0, 0.0722], ["N", 0.6667, 0.3333, 0.0722], ["N", 0.8333, 0.6667, 0.0722], ["N", 0.8333, 0.1667, 0.0722], ["Ga", 0.0, 0.5, 0.1158], ["Ga", 0.1667, 0.8333, 0.1158], ["Ga", 0.0, 0.0, 0.1158], ["Ga", 0.1667, 0.3333, 0.1158], ["Ga", 0.3333, 0.6667, 0.1158], ["Ga", 0.3333, 0.1667, 0.1158], ["Ga", 0.5, 0.5, 0.1158], ["Ga", 0.6667, 0.8333, 0.1158], ["Ga", 0.5, 0.0, 0.1158], ["Ga", 0.6667, 0.3333, 0.1158], ["Ga", 0.8333, 0.6667, 0.1158], ["Ga", 0.8333, 0.1667, 0.1158], ["N", 0.1667, 0.6667, 0.13], ["N", 0.3333, 1.0, 0.13], ["N", 0.1667, 0.1667, 0.13], ["N", 0.3333, 0.5, 0.13], ["N", 0.5, 0.8333, 0.13], ["N", 0.5, 0.3333, 0.13], ["N", 0.6667, 0.6667, 0.13], ["N", 0.8333, 1.0, 0.13], ["N", 0.6667, 0.1667, 0.13], ["N", 0.8333, 0.5, 0.13], ["N", 0.0, 0.8333, 0.13], ["N", 1.0, 0.3333, 0.13], ["Ga", 0.1667, 0.6667, 0.1737], ["Ga", 0.3333, 1.0, 0.1737], ["Ga", 0.1667, 0.1667, 0.1737], ["Ga", 0.3333, 0.5, 0.1737], ["Ga", 0.5, 0.8333, 0.1737], ["Ga", 0.5, 0.3333, 0.1737], ["Ga", 0.6667, 0.6667, 0.1737], ["Ga", 0.8333, 1.0, 0.1737], ["Ga", 0.6667, 0.1667, 0.1737], ["Ga", 0.8333, 0.5, 0.1737], ["Ga", 0.0, 0.8333, 0.1737], ["Ga", 1.0, 0.3333, 0.1737], ["N", 0.0, 0.5, 0.1879], ["N", 0.1667, 0.8333, 0.1879], ["N", 0.0, 0.0, 0.1879], ["N", 0.1667, 0.3333, 0.1879], ["N", 0.3333, 0.6667, 0.1879], ["N", 0.3333, 0.1667, 0.1879], ["N", 0.5, 0.5, 0.1879], ["N", 0.6667, 0.8333, 0.1879], ["N", 0.5, 0.0, 0.1879], ["N", 0.6667, 0.3333, 0.1879], ["N", 0.8333, 0.6667, 0.1879], ["N", 0.8333, 0.1667, 0.1879], ["Ga", 0.0, 0.5, 0.2316], ["Ga", 0.1667, 0.8333, 0.2316], ["Ga", 0.0, 0.0, 0.2316], ["Ga", 0.1667, 0.3333, 0.2316], ["Ga", 0.3333, 0.6667, 0.2316], ["Ga", 0.3333, 0.1667, 0.2316], ["Ga", 0.5, 0.5, 0.2316], ["Ga", 0.6667, 0.8333, 0.2316], ["Ga", 0.5, 0.0, 0.2316], ["Ga", 0.6667, 0.3333, 0.2316], ["Ga", 0.8333, 0.6667, 0.2316], ["Ga", 0.8333, 0.1667, 0.2316], ["N", 0.1667, 0.6667, 0.2458], ["N", 0.3333, 1.0, 0.2458], ["N", 0.1667, 0.1667, 0.2458], ["N", 0.3333, 0.5, 0.2458], ["N", 0.5, 0.8333, 0.2458], ["N", 0.5, 0.3333, 0.2458], ["N", 0.6667, 0.6667, 0.2458], ["N", 0.8333, 1.0, 0.2458], ["N", 0.6667, 0.1667, 0.2458], ["N", 0.8333, 0.5, 0.2458], ["N", 0.0, 0.8333, 0.2458], ["N", 1.0, 0.3333, 0.2458], ["H", 0.3333, 1.0, 0.2686], ["H", 0.1667, 0.1667, 0.2686], ["H", 0.3333, 0.5, 0.2686], ["H", 0.5, 0.8333, 0.2686], ["H", 0.6667, 0.6667, 0.2686], ["H", 0.6667, 0.1667, 0.2686], ["H", 0.8333, 0.5, 0.2686], ["H", 0.0, 0.8333, 0.2686], ["H", 1.0, 0.3333, 0.2686], ["Zr", 0.6962, 0.6936, 0.6949], ["O", 0.4982, 0.656, 0.7117], ["O", 0.7747, 0.2113, 0.7918], ["O", 0.7383, 0.8733, 0.7209], ["Zr", 0.6494, 0.9602, 0.934], ["O", 0.145, 0.7342, 0.7219], ["Zr", 0.8203, 0.774, 0.8249], ["Zr", 0.698, 0.4863, 0.86], ["Zr", 0.374, 0.2175, 0.7523], ["O", 0.3327, 0.3553, 0.78], ["O", 0.3519, 0.1716, 0.9572], ["O", 0.341, 0.5255, 0.8387], ["O", 0.1727, 0.3369, 0.6667], ["O", 0.3168, 0.3326, 0.7203], ["O", 0.0872, 0.4214, 0.783], ["O", 0.343, 0.0601, 0.9028], ["Zr", 0.9786, 0.6474, 0.6929], ["O", 0.5906, 0.7272, 0.8228], ["O", 0.2262, 0.8416, 0.847], ["O", 0.5287, 0.0261, 0.9593], ["O", 0.0184, 0.317, 0.8994], ["O", 0.0078, 0.0077, 0.6669], ["O", 0.4895, 0.4958, 0.6665], ["O", 0.1322, 0.8019, 0.6661], ["O", 0.9204, 0.4809, 0.725], ["O", 0.8221, 0.0502, 0.9053], ["Zr", 0.9155, 0.3848, 0.8126], ["O", 0.7631, 0.1776, 0.724], ["Zr", 0.4162, 0.9572, 0.8716], ["O", 0.1879, 0.0502, 0.7228], ["O", 0.7417, 0.2976, 0.9105], ["O", 0.8746, 0.7243, 0.7204], ["O", 0.7664, 0.548, 0.903], ["Zr", 0.943, 0.3296, 0.7018], ["Zr", 0.6271, 0.1178, 0.7609], ["O", 0.2785, 0.7852, 0.8996], ["Zr", 0.1209, 0.611, 0.7583], ["O", 0.5719, 0.053, 0.9041], ["Zr", 0.522, 0.3338, 0.6877], ["O", 0.4797, 0.3262, 0.9064], ["O", 0.1833, 0.8467, 0.9589], ["La", 0.7864, 0.7569, 0.9188], ["O", 0.6625, 0.937, 0.7752], ["La", 0.9558, 0.9439, 0.7467], ["O", 0.0252, 0.5751, 0.9083], ["O", 0.183, 0.1778, 0.9103], ["O", 0.5641, 0.6114, 0.7693], ["La", 0.7495, 0.5406, 0.7611], ["O", 0.017, 0.0101, 0.9554], ["O", 0.026, 0.1955, 0.7207], ["Zr", 0.2763, 0.942, 0.8061], ["La", 0.3239, 0.9377, 0.6991], ["Zr", 0.6182, 0.9325, 0.819], ["O", 0.4933, 0.4982, 0.9596], ["Zr", 0.0021, 0.182, 0.9311], ["O", 0.6764, 0.8367, 0.6658], ["Zr", 0.4786, 0.5124, 0.8082], ["O", 0.8356, 0.167, 0.669], ["O", 0.9819, 0.4822, 0.6683], ["O", 0.172, 0.3257, 0.9581], ["O", 0.8552, 0.7767, 0.7824], ["O", 0.4618, 0.8189, 0.852], ["Zr", 0.7928, 0.204, 0.8776], ["O", 0.8224, 0.6579, 0.6653], ["Zr", 0.3522, 0.3798, 0.9317], ["Zr", 0.4929, 0.6693, 0.8698], ["O", 0.1528, 0.4641, 0.7215], ["Zr", 0.3421, 0.2169, 0.8705], ["O", 0.7868, 0.3652, 0.8503], ["O", 0.3163, 0.6536, 0.6658], ["O", 0.4713, 0.174, 0.7175], ["O", 0.0373, 0.8435, 0.9027], ["O", 0.2543, 0.0752, 0.781], ["Zr", 0.1674, 0.9922, 0.9297], ["O", 0.6982, 0.8453, 0.9607], ["O", 0.6779, 0.6723, 0.8697], ["O", 0.6825, 0.5469, 0.8152], ["O", 0.038, 0.1478, 0.7797], ["O", 0.1878, 0.2388, 0.8501], ["O", 0.0166, 0.5214, 0.962], ["O", 0.6295, 0.4956, 0.715], ["O", 0.0814, 0.5308, 0.8487], ["Zr", 0.3224, 0.5157, 0.6911], ["O", 0.8363, 0.6433, 0.9584], ["Zr", 0.5322, 0.1874, 0.9308], ["O", 0.4734, 0.9848, 0.7958], ["Zr", 0.8447, 0.4818, 0.9354], ["O", 0.6679, 0.3358, 0.9611], ["O", 0.8978, 0.6628, 0.8494], ["Zr", 0.1539, 0.1585, 0.69], ["O", 0.3301, 0.4898, 0.8964], ["O", 0.574, 0.7879, 0.9075], ["O", 0.33, 0.1751, 0.6664], ["O", 0.6654, 0.3303, 0.6648], ["O", 0.1671, 0.7756, 0.7831], ["Zr", 0.157, 0.409, 0.8632], ["Zr", 0.6776, 0.9964, 0.6938], ["O", 0.6405, 0.0765, 0.8505], ["Zr", 0.0208, 0.1078, 0.823], ["O", 0.9311, 0.5326, 0.786], ["Zr", 0.1602, 0.3304, 0.7557], ["O", 0.3891, 0.0994, 0.8456], ["O", 0.9605, 0.2528, 0.8427], ["O", 0.5223, 0.9898, 0.6673], ["O", 0.035, 0.9397, 0.8277], ["O", 0.5217, 0.9386, 0.7275], ["O", 0.329, 0.6634, 0.7623], ["O", 0.3335, 0.668, 0.9598], ["Zr", 0.526, 0.759, 0.7509], ["O", 0.8153, 0.9655, 0.8313], ["Zr", 0.0711, 0.6958, 0.8708], ["Zr", 0.1927, 0.686, 0.9378], ["O", 0.8406, 0.1487, 0.9591], ["O", 0.5656, 0.2686, 0.7692], ["O", 0.4869, 0.3905, 0.8487]]}, "structure_after_r2scan": {"lattice_angstrom": [[9.567, 5.524, 0.0], [-9.567, 5.524, 0.0], [0.0, 0.0, 44.864]], "sites_fractional": [["Ga", 0.9965, 0.4971, 0.6264], ["Ga", 0.1574, 0.8275, 0.6254], ["Ga", 0.9948, 0.997, 0.6256], ["Ga", 0.1648, 0.3331, 0.6246], ["Ga", 0.3288, 0.6666, 0.6248], ["Ga", 0.3295, 0.1654, 0.6248], ["Ga", 0.4956, 0.4994, 0.6246], ["Ga", 0.6637, 0.8324, 0.6246], ["Ga", 0.5009, 0.9983, 0.626], ["Ga", 0.6665, 0.3322, 0.6243], ["Ga", 0.8286, 0.6644, 0.6242], ["Ga", 0.8318, 0.1659, 0.6268], ["N", 0.1609, 0.6633, 0.6109], ["N", 0.3304, 0.9967, 0.6127], ["N", 0.1634, 0.1654, 0.6109], ["N", 0.3302, 0.4995, 0.6106], ["N", 0.4967, 0.8314, 0.6108], ["N", 0.4973, 0.3323, 0.611], ["N", 0.6623, 0.665, 0.6107], ["N", 0.8307, 0.0005, 0.6112], ["N", 0.666, 0.1648, 0.6112], ["N", 0.8325, 0.4992, 0.6108], ["N", 0.9949, 0.8322, 0.6105], ["N", 0.9971, 0.3317, 0.6118], ["Ga", 0.1656, 0.6659, 0.5677], ["Ga", 0.3332, 0.9993, 0.5682], ["Ga", 0.1661, 0.1665, 0.5676], ["Ga", 0.333, 0.5, 0.5674], ["Ga", 0.4996, 0.8331, 0.5676], ["Ga", 0.4997, 0.3334, 0.5675], ["Ga", 0.6662, 0.6666, 0.5674], ["Ga", 0.8334, 0.0006, 0.5678], ["Ga", 0.6669, 0.1661, 0.5678], ["Ga", 0.8338, 0.5001, 0.5675], ["Ga", 0.9995, 0.8336, 0.5675], ["Ga", 0.9993, 0.3331, 0.568], ["N", 0.0, 0.5, 0.5532], ["N", 0.1667, 0.8333, 0.5532], ["N", 0.0, 0.0, 0.5532], ["N", 0.1667, 0.3333, 0.5532], ["N", 0.3333, 0.6667, 0.5532], ["N", 0.3333, 0.1667, 0.5532], ["N", 0.5, 0.5, 0.5532], ["N", 0.6667, 0.8333, 0.5532], ["N", 0.5, 0.0, 0.5532], ["N", 0.6667, 0.3333, 0.5532], ["N", 0.8333, 0.6667, 0.5532], ["N", 0.8333, 0.1667, 0.5532], ["Ga", 0.0, 0.5, 0.5096], ["Ga", 0.1667, 0.8333, 0.5096], ["Ga", 0.0, 0.0, 0.5096], ["Ga", 0.1667, 0.3333, 0.5096], ["Ga", 0.3333, 0.6667, 0.5096], ["Ga", 0.3333, 0.1667, 0.5096], ["Ga", 0.5, 0.5, 0.5096], ["Ga", 0.6667, 0.8333, 0.5096], ["Ga", 0.5, 0.0, 0.5096], ["Ga", 0.6667, 0.3333, 0.5096], ["Ga", 0.8333, 0.6667, 0.5096], ["Ga", 0.8333, 0.1667, 0.5096], ["N", 0.1667, 0.6667, 0.4953], ["N", 0.3333, 1.0, 0.4953], ["N", 0.1667, 0.1667, 0.4953], ["N", 0.3333, 0.5, 0.4953], ["N", 0.5, 0.8333, 0.4953], ["N", 0.5, 0.3333, 0.4953], ["N", 0.6667, 0.6667, 0.4953], ["N", 0.8333, 1.0, 0.4953], ["N", 0.6667, 0.1667, 0.4953], ["N", 0.8333, 0.5, 0.4953], ["N", 0.0, 0.8333, 0.4953], ["N", 1.0, 0.3333, 0.4953], ["Ga", 0.1667, 0.6667, 0.4517], ["Ga", 0.3333, 1.0, 0.4517], ["Ga", 0.1667, 0.1667, 0.4517], ["Ga", 0.3333, 0.5, 0.4517], ["Ga", 0.5, 0.8333, 0.4517], ["Ga", 0.5, 0.3333, 0.4517], ["Ga", 0.6667, 0.6667, 0.4517], ["Ga", 0.8333, 1.0, 0.4517], ["Ga", 0.6667, 0.1667, 0.4517], ["Ga", 0.8333, 0.5, 0.4517], ["Ga", 0.0, 0.8333, 0.4517], ["Ga", 1.0, 0.3333, 0.4517], ["N", 0.0, 0.5, 0.4375], ["N", 0.1667, 0.8333, 0.4375], ["N", 0.0, 0.0, 0.4375], ["N", 0.1667, 0.3333, 0.4375], ["N", 0.3333, 0.6667, 0.4375], ["N", 0.3333, 0.1667, 0.4375], ["N", 0.5, 0.5, 0.4375], ["N", 0.6667, 0.8333, 0.4375], ["N", 0.5, 0.0, 0.4375], ["N", 0.6667, 0.3333, 0.4375], ["N", 0.8333, 0.6667, 0.4375], ["N", 0.8333, 0.1667, 0.4375], ["Ga", 0.0, 0.5, 0.3938], ["Ga", 0.1667, 0.8333, 0.3938], ["Ga", 0.0, 0.0, 0.3938], ["Ga", 0.1667, 0.3333, 0.3938], ["Ga", 0.3333, 0.6667, 0.3938], ["Ga", 0.3333, 0.1667, 0.3938], ["Ga", 0.5, 0.5, 0.3938], ["Ga", 0.6667, 0.8333, 0.3938], ["Ga", 0.5, 0.0, 0.3938], ["Ga", 0.6667, 0.3333, 0.3938], ["Ga", 0.8333, 0.6667, 0.3938], ["Ga", 0.8333, 0.1667, 0.3938], ["N", 0.1667, 0.6667, 0.3796], ["N", 0.3333, 1.0, 0.3796], ["N", 0.1667, 0.1667, 0.3796], ["N", 0.3333, 0.5, 0.3796], ["N", 0.5, 0.8333, 0.3796], ["N", 0.5, 0.3333, 0.3796], ["N", 0.6667, 0.6667, 0.3796], ["N", 0.8333, 1.0, 0.3796], ["N", 0.6667, 0.1667, 0.3796], ["N", 0.8333, 0.5, 0.3796], ["N", 0.0, 0.8333, 0.3796], ["N", 1.0, 0.3333, 0.3796], ["H", 0.3333, 1.0, 0.3568], ["H", 0.1667, 0.1667, 0.3568], ["H", 0.3333, 0.5, 0.3568], ["H", 0.5, 0.8333, 0.3568], ["H", 0.6667, 0.6667, 0.3568], ["H", 0.6667, 0.1667, 0.3568], ["H", 0.8333, 0.5, 0.3568], ["H", 0.0, 0.8333, 0.3568], ["H", 1.0, 0.3333, 0.3568], ["Ga", 0.0042, 0.5029, 0.0023], ["Ga", 0.1702, 0.8369, 0.0009], ["Ga", 0.0012, 0.0018, 0.9982], ["Ga", 0.1697, 0.336, 0.9999], ["Ga", 0.3381, 0.6682, 0.0002], ["Ga", 0.3381, 0.1702, 0.999], ["Ga", 0.5032, 0.5026, 0.0001], ["Ga", 0.6724, 0.8343, 0.0009], ["Ga", 0.504, 0.0035, 0.0004], ["Ga", 0.6679, 0.3348, 0.0022], ["Ga", 0.8351, 0.6651, 0.9991], ["Ga", 0.8352, 0.1671, 0.0001], ["N", 0.1718, 0.6716, 0.015], ["N", 0.3371, 0.0036, 0.0141], ["N", 0.1691, 0.1671, 0.0132], ["N", 0.3352, 0.5009, 0.0145], ["N", 0.5047, 0.8362, 0.014], ["N", 0.5009, 0.3351, 0.0147], ["N", 0.6702, 0.6669, 0.0143], ["N", 0.8387, 0.0025, 0.0146], ["N", 0.6707, 0.1687, 0.0149], ["N", 0.8357, 0.5012, 0.0152], ["N", 0.0012, 0.8354, 0.0131], ["N", 0.0027, 0.3339, 0.0142], ["Ga", 0.1678, 0.6677, 0.0582], ["Ga", 0.3341, 0.0009, 0.0577], ["Ga", 0.1669, 0.1664, 0.0571], ["Ga", 0.3334, 0.5, 0.0578], ["Ga", 0.5006, 0.8338, 0.0576], ["Ga", 0.4995, 0.3334, 0.058], ["Ga", 0.6672, 0.6664, 0.0577], ["Ga", 0.8346, 0.0005, 0.0578], ["Ga", 0.6675, 0.1668, 0.0581], ["Ga", 0.8335, 0.5006, 0.0583], ["Ga", 0.9997, 0.8338, 0.0573], ["Ga", 0.0003, 0.3329, 0.0578], ["N", 0.0, 0.5, 0.0722], ["N", 0.1667, 0.8333, 0.0722], ["N", 0.0, 0.0, 0.0722], ["N", 0.1667, 0.3333, 0.0722], ["N", 0.3333, 0.6667, 0.0722], ["N", 0.3333, 0.1667, 0.0722], ["N", 0.5, 0.5, 0.0722], ["N", 0.6667, 0.8333, 0.0722], ["N", 0.5, 0.0, 0.0722], ["N", 0.6667, 0.3333, 0.0722], ["N", 0.8333, 0.6667, 0.0722], ["N", 0.8333, 0.1667, 0.0722], ["Ga", 0.0, 0.5, 0.1158], ["Ga", 0.1667, 0.8333, 0.1158], ["Ga", 0.0, 0.0, 0.1158], ["Ga", 0.1667, 0.3333, 0.1158], ["Ga", 0.3333, 0.6667, 0.1158], ["Ga", 0.3333, 0.1667, 0.1158], ["Ga", 0.5, 0.5, 0.1158], ["Ga", 0.6667, 0.8333, 0.1158], ["Ga", 0.5, 0.0, 0.1158], ["Ga", 0.6667, 0.3333, 0.1158], ["Ga", 0.8333, 0.6667, 0.1158], ["Ga", 0.8333, 0.1667, 0.1158], ["N", 0.1667, 0.6667, 0.13], ["N", 0.3333, 1.0, 0.13], ["N", 0.1667, 0.1667, 0.13], ["N", 0.3333, 0.5, 0.13], ["N", 0.5, 0.8333, 0.13], ["N", 0.5, 0.3333, 0.13], ["N", 0.6667, 0.6667, 0.13], ["N", 0.8333, 1.0, 0.13], ["N", 0.6667, 0.1667, 0.13], ["N", 0.8333, 0.5, 0.13], ["N", 0.0, 0.8333, 0.13], ["N", 1.0, 0.3333, 0.13], ["Ga", 0.1667, 0.6667, 0.1737], ["Ga", 0.3333, 1.0, 0.1737], ["Ga", 0.1667, 0.1667, 0.1737], ["Ga", 0.3333, 0.5, 0.1737], ["Ga", 0.5, 0.8333, 0.1737], ["Ga", 0.5, 0.3333, 0.1737], ["Ga", 0.6667, 0.6667, 0.1737], ["Ga", 0.8333, 1.0, 0.1737], ["Ga", 0.6667, 0.1667, 0.1737], ["Ga", 0.8333, 0.5, 0.1737], ["Ga", 0.0, 0.8333, 0.1737], ["Ga", 1.0, 0.3333, 0.1737], ["N", 0.0, 0.5, 0.1879], ["N", 0.1667, 0.8333, 0.1879], ["N", 0.0, 0.0, 0.1879], ["N", 0.1667, 0.3333, 0.1879], ["N", 0.3333, 0.6667, 0.1879], ["N", 0.3333, 0.1667, 0.1879], ["N", 0.5, 0.5, 0.1879], ["N", 0.6667, 0.8333, 0.1879], ["N", 0.5, 0.0, 0.1879], ["N", 0.6667, 0.3333, 0.1879], ["N", 0.8333, 0.6667, 0.1879], ["N", 0.8333, 0.1667, 0.1879], ["Ga", 0.0, 0.5, 0.2316], ["Ga", 0.1667, 0.8333, 0.2316], ["Ga", 0.0, 0.0, 0.2316], ["Ga", 0.1667, 0.3333, 0.2316], ["Ga", 0.3333, 0.6667, 0.2316], ["Ga", 0.3333, 0.1667, 0.2316], ["Ga", 0.5, 0.5, 0.2316], ["Ga", 0.6667, 0.8333, 0.2316], ["Ga", 0.5, 0.0, 0.2316], ["Ga", 0.6667, 0.3333, 0.2316], ["Ga", 0.8333, 0.6667, 0.2316], ["Ga", 0.8333, 0.1667, 0.2316], ["N", 0.1667, 0.6667, 0.2458], ["N", 0.3333, 1.0, 0.2458], ["N", 0.1667, 0.1667, 0.2458], ["N", 0.3333, 0.5, 0.2458], ["N", 0.5, 0.8333, 0.2458], ["N", 0.5, 0.3333, 0.2458], ["N", 0.6667, 0.6667, 0.2458], ["N", 0.8333, 1.0, 0.2458], ["N", 0.6667, 0.1667, 0.2458], ["N", 0.8333, 0.5, 0.2458], ["N", 0.0, 0.8333, 0.2458], ["N", 1.0, 0.3333, 0.2458], ["H", 0.3333, 1.0, 0.2686], ["H", 0.1667, 0.1667, 0.2686], ["H", 0.3333, 0.5, 0.2686], ["H", 0.5, 0.8333, 0.2686], ["H", 0.6667, 0.6667, 0.2686], ["H", 0.6667, 0.1667, 0.2686], ["H", 0.8333, 0.5, 0.2686], ["H", 0.0, 0.8333, 0.2686], ["H", 1.0, 0.3333, 0.2686], ["Zr", 0.6913, 0.695, 0.6949], ["O", 0.4933, 0.6587, 0.7115], ["O", 0.7709, 0.2212, 0.7906], ["O", 0.7317, 0.8754, 0.7208], ["Zr", 0.6447, 0.9622, 0.9338], ["O", 0.1405, 0.7347, 0.7214], ["Zr", 0.8147, 0.7766, 0.8252], ["Zr", 0.692, 0.488, 0.86], ["Zr", 0.3686, 0.2227, 0.7529], ["O", 0.3272, 0.3612, 0.7799], ["O", 0.3482, 0.1724, 0.9572], ["O", 0.3353, 0.5283, 0.8386], ["O", 0.1709, 0.3384, 0.6665], ["O", 0.3124, 0.3344, 0.7198], ["O", 0.0818, 0.4246, 0.7829], ["O", 0.3382, 0.0608, 0.903], ["Zr", 0.9739, 0.6494, 0.6928], ["O", 0.5848, 0.7304, 0.8225], ["O", 0.2204, 0.8423, 0.8468], ["O", 0.5243, 0.0268, 0.9593], ["O", 0.0125, 0.318, 0.8994], ["O", 0.0065, 0.0113, 0.6662], ["O", 0.4867, 0.4974, 0.6665], ["O", 0.1284, 0.8027, 0.6658], ["O", 0.9136, 0.4831, 0.7245], ["O", 0.8188, 0.0515, 0.9053], ["Zr", 0.9124, 0.3901, 0.8124], ["O", 0.7554, 0.1795, 0.7235], ["Zr", 0.4099, 0.9575, 0.8719], ["O", 0.181, 0.0529, 0.7232], ["O", 0.7348, 0.3016, 0.9096], ["O", 0.8697, 0.7278, 0.72], ["O", 0.7632, 0.5515, 0.9028], ["Zr", 0.9346, 0.3304, 0.7019], ["Zr", 0.6199, 0.1231, 0.7608], ["O", 0.2727, 0.7852, 0.8994], ["Zr", 0.1184, 0.6155, 0.7583], ["O", 0.5685, 0.0559, 0.9039], ["Zr", 0.5161, 0.3343, 0.6884], ["O", 0.4749, 0.3272, 0.9064], ["O", 0.1786, 0.8464, 0.9587], ["La", 0.783, 0.7602, 0.919], ["O", 0.6568, 0.9424, 0.775], ["La", 0.9477, 0.9463, 0.7471], ["O", 0.02, 0.5775, 0.9083], ["O", 0.1786, 0.1791, 0.9103], ["O", 0.5597, 0.6145, 0.7691], ["La", 0.7454, 0.5434, 0.7614], ["O", 0.012, 0.01, 0.9553], ["O", 0.0197, 0.1975, 0.7204], ["Zr", 0.2715, 0.9465, 0.8064], ["La", 0.3183, 0.9401, 0.6996], ["Zr", 0.6131, 0.9353, 0.8188], ["O", 0.4899, 0.4978, 0.9594], ["Zr", 0.9976, 0.1829, 0.9309], ["O", 0.6725, 0.8384, 0.6656], ["Zr", 0.4739, 0.5165, 0.8083], ["O", 0.8302, 0.1675, 0.6688], ["O", 0.9766, 0.4836, 0.6681], ["O", 0.168, 0.3261, 0.958], ["O", 0.8483, 0.78, 0.7827], ["O", 0.455, 0.8208, 0.8515], ["Zr", 0.7885, 0.2077, 0.8773], ["O", 0.8171, 0.6582, 0.6651], ["Zr", 0.3478, 0.3812, 0.9317], ["Zr", 0.4871, 0.6724, 0.8698], ["O", 0.1466, 0.4655, 0.7216], ["Zr", 0.3364, 0.2185, 0.8706], ["O", 0.781, 0.3676, 0.8501], ["O", 0.3126, 0.6512, 0.6652], ["O", 0.4666, 0.1758, 0.7185], ["O", 0.0326, 0.8476, 0.9027], ["O", 0.2507, 0.081, 0.7816], ["Zr", 0.1636, 0.9933, 0.9299], ["O", 0.6923, 0.8454, 0.9603], ["O", 0.6714, 0.6746, 0.8696], ["O", 0.6769, 0.5494, 0.8154], ["O", 0.0346, 0.1508, 0.7798], ["O", 0.1828, 0.2413, 0.8501], ["O", 0.0119, 0.5201, 0.9617], ["O", 0.6251, 0.4974, 0.7151], ["O", 0.0765, 0.5333, 0.8489], ["Zr", 0.317, 0.5166, 0.6916], ["O", 0.8331, 0.6454, 0.9583], ["Zr", 0.5281, 0.189, 0.9307], ["O", 0.4689, 0.9909, 0.7955], ["Zr", 0.8399, 0.4838, 0.9352], ["O", 0.6658, 0.3357, 0.9611], ["O", 0.8919, 0.6647, 0.8493], ["Zr", 0.148, 0.1599, 0.6902], ["O", 0.3249, 0.4911, 0.8966], ["O", 0.5676, 0.7919, 0.9072], ["O", 0.3256, 0.1753, 0.6666], ["O", 0.6564, 0.3284, 0.6648], ["O", 0.1681, 0.7849, 0.7818], ["Zr", 0.1526, 0.4115, 0.8633], ["Zr", 0.6705, 0.9973, 0.6936], ["O", 0.6377, 0.0792, 0.8502], ["Zr", 0.0163, 0.1098, 0.8232], ["O", 0.9313, 0.54, 0.786], ["Zr", 0.1531, 0.3327, 0.7559], ["O", 0.3837, 0.1004, 0.846], ["O", 0.9562, 0.2568, 0.8423], ["O", 0.5155, 0.9894, 0.667], ["O", 0.0304, 0.9417, 0.8279], ["O", 0.5153, 0.9401, 0.7271], ["O", 0.3251, 0.6652, 0.762], ["O", 0.3293, 0.6683, 0.9596], ["Zr", 0.5226, 0.7624, 0.7509], ["O", 0.8107, 0.9688, 0.8306], ["Zr", 0.0649, 0.6973, 0.8706], ["Zr", 0.1878, 0.6853, 0.9376], ["O", 0.8374, 0.1512, 0.9589], ["O", 0.5614, 0.2774, 0.7692], ["O", 0.4803, 0.3916, 0.8487]]}, "definitions": "The barrier for holes is the channel's valence edge less the insulator's, and that for electrons is the insulator's conduction edge less the channel's. By our own rule, the glass's valence edge passes over one filled level for every 20 anions, which in oxides usually puts it 0.2 to 0.7 eV under the highest, and with nitrogen can put it further. Its conduction edge passes over up to as many empty levels that are spread over fewer than ten atoms.", "run_times": ["r²SCAN and HSE06 on the channel's crystal (4 atoms): 11 s on 16 vCPUs (Intel Xeon).", "melt, quench and vibrations of the glass with PET-MAD, 6 runs (103 atoms): 1,222 to 3,414 s each on 4 vCPUs (AMD EPYC, Intel Xeon).", "r²SCAN relaxation of the glass in the DFT code, 6 runs (103 atoms): 112 to 885 s each on 16 vCPUs (AMD EPYC, Intel Xeon).", "levels of the glass in the DFT code, once with HSE06 and twice with dielectric-dependent PBE0, 6 runs (103 atoms): 249 to 346 s each on 16 vCPUs (AMD EPYC, Intel Xeon).", "melt and quench of the insulator on the channel with PET-MAD, 10 runs (283 atoms): 774 to 5,680 s each on 16 vCPUs (AMD EPYC, Intel Xeon).", "r²SCAN relaxation of the stack in the DFT code, 10 runs (373 atoms): 333 to 715 s each on 16 vCPUs (AMD EPYC, Intel Xeon)."]}